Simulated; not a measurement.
{"formula": "FeIr3Al2", "space_group": "P4/mmm", "property": "electric field gradients and quadrupole couplings", "method": {"name": "r²SCAN", "program": "dft", "known_error": "These runs use the DFT code's usual PAW data, as the ground state did."}, "notes": ["The gradients are for atoms at rest. Vzz is the tensor's principal value of largest size. A coupling is the size of eQVzz/h, for the isotope's tabulated quadrupole moment Q (Stone, IAEA, INDC(NDS)-0833, 2021). A site's number counts its element's sites in the structure's order.", "Spin–orbit coupling is left out, which can move the gradients at and beside Ir. In our tests it moved some heavy elements' by next to nothing, and Bi's in Bi₂Se₃ by over half.", "The gradients are those of the magnetic state, whose order, uneven filling of the orbitals or slight distortion can give a site a gradient or an asymmetry that the structure's symmetry forbids. Where it makes a site's atoms differ, the largest is given. An NQR line leaves out the hyperfine field of that order, which would split it.", "The remaining notes are on the crystal's structure and ground state.", "r²SCAN puts the magnetic metals Cr, Fe and Co too low in energy beside many of their compounds, so one that has been made can seem unstable, most of all where that element is among its competing phases.", "r²SCAN can give a metal moments that are too large, or that the real one lacks, and can choose the wrong order."], "caution": "Some of these results are doubtful; see the notes after them.", "structure": {"cell": {"a": 2.99, "c": 9.036}, "sites": [["Fe", "1a", 0, 0, 0], ["Ir", "1d", 0.5, 0.5, 0.5], ["Ir", "2h", 0.5, 0.5, 0.1698], ["Al", "2g", 0, 0, 0.3325]], "relaxed_in": "r²SCAN", "starting_structure": "a calculated one from the Alexandria database"}, "values": {"sites": {"Fe": {"Vzz_1e21_V_per_m2": -0.77, "asymmetry": 0.0}, "Ir1": {"Vzz_1e21_V_per_m2": -1.07, "asymmetry": 0.0, "Vzz_axis": "along c", "isotope": "191Ir", "quadrupole_coupling_size_MHz": 21.1, "highest_NQR_line_MHz": 10.5}, "Ir2": {"Vzz_1e21_V_per_m2": 1.82, "asymmetry": 0.0, "Vzz_axis": "along c", "isotope": "191Ir", "quadrupole_coupling_size_MHz": 35.8, "highest_NQR_line_MHz": 17.9}, "Al": {"Vzz_1e21_V_per_m2": -0.2, "asymmetry": 0.0, "isotope": "27Al", "quadrupole_coupling_size_MHz": 0.727, "highest_NQR_line_MHz": 0.218}}}, "ground_state": {"method": "r²SCAN", "program": "dft", "energy_above_hull_meV_per_atom": 15, "magnetic_order": "ferromagnetic"}, "notes_on_the_results": {"notes": ["By Löwdin's projections in the DFT code, Ir1's d orbitals hold 8.20 electrons, and dxy + dx²−y² − (dxz + dyz)/2 − dz² is 0.00, with z along the axis of Vzz; Ir2's d orbitals hold 8.18 electrons, and dxy + dx²−y² − (dxz + dyz)/2 − dz² is 0.00, with z along the axis of Vzz. These counts move charge from anions to cations, so they compare only between sites with like neighbours, and to about 0.03 electron. A positive imbalance makes Vzz more positive, but uneven p orbitals, which aren't counted, often outweigh it.", "The gradient at Ir1 and Ir2 is less sure than the known error says.", "At Fe and Al, a coarser mesh of k-points may change the gradient by up to a quarter, or by 0.04 × 10²¹ V/m² where it is small."]}, "run_times": {"this_property": ["r²SCAN single point with electric field gradients (6 atoms, 4,704 k-points, spin-polarised): 3.7 min on 4 vCPUs (Intel Xeon).", "r²SCAN single point with electric field gradients on a coarser k-mesh as a check (6 atoms, 2,250 k-points, spin-polarised): 75 s on 4 vCPUs (Intel Xeon).", "r²SCAN single point (6 atoms, 1,152 k-points, spin-polarised): 61 s on 4 vCPUs (Intel Xeon).", "Together these used 24 vCPU-minutes."]}}